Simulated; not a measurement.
{"formula": "NbPt2Cu", "space_group": "I4/mmm", "property": "relaxed structure and formation energy", "method": {"name": "r²SCAN", "program": "our DFT code", "known_error": "On alloys and other crystals with few anions or none in our tests, it missed measured formation enthalpies by 0.05 eV per atom and volumes by 1.5% on average. Its competing phases and elements may have used any of our builds. Put on one zero, their energies agreed within 0.13 meV per atom in nine of ten, but about one magnetic run in fifty ended in another state."}, "notes": ["A learned potential took the relaxation's first steps, and DFT finished it. No distortion of lower symmetry was looked for, except any that an order of spins or orbitals brings, so the crystal may be unstable against one.", "The values with spin–orbit coupling rest on a further run, with no atom moved. All the others leave it out. In our tests on six compounds, our DFT code and VASP differed by 0.01 eV per atom on average in the coupling's effect on the formation energy.", "The hull is built from a list of measured and predicted phases of these elements, in the same method. Most of those were relaxed by a learned potential and then loosely by DFT, which in a few left the potential's cell as it was.", "In our tests the cohesive energies of 22 transition metals missed by 0.4 eV per atom on average, and a compound carries its elements' errors in proportion.", "The states at the Fermi level are averaged over about 0.1 eV.", "The formation energy is relative to bcc Nb, fcc Pt and fcc Cu."], "structure": {"cell": {"a": 3.915, "c": 7.742}, "sites": [["Nb", "2a", 0, 0, 0], ["Pt", "4d", 0, 0.5, 0.25], ["Cu", "2b", 0, 0, 0.5]], "relaxed_in": "r²SCAN", "before_relaxation": {"source": "a calculated one from the Alexandria database", "space_group": "I4/mmm", "cell": {"a": 3.944, "c": 7.838}, "sites": [["Nb", "2a", 0, 0, 0], ["Pt", "4d", 0, 0.5, 0.25], ["Cu", "2b", 0, 0, 0.5]]}}, "values": {"formation_energy_eV_per_atom": -0.579, "energy_above_hull_meV_per_atom": 26, "cohesive_energy_eV_per_atom": 6.0, "band_gap_eV": 0.0, "states_at_fermi_level_per_eV_per_atom": 0.41, "unenhanced_sommerfeld_coefficient_mJ_per_K2_per_mol_of_atoms": 0.96, "density_g_per_cm3": 15.3, "volume_Å3_per_atom": 14.83, "magnetic_order": "none", "formation_energy_with_spin_orbit_eV_per_atom": -0.567, "band_gap_with_spin_orbit_eV": 0.0, "states_at_fermi_level_with_spin_orbit_per_eV_per_atom": 0.39, "dimensions_of_bonding": 3, "is_polar": false, "nearest_neighbours_Å": {"Nb–Pt": 2.75, "Pt–Cu": 2.75}, "neighbours": {"Nb": "8 Pt at 2.75 Å and 4 Cu at 2.77 Å [cuboctahedron]", "Pt": "4 Nb at 2.75 Å, 4 Cu at 2.75 Å and 4 Pt at 2.77 Å [cuboctahedron]", "Cu": "8 Pt at 2.75 Å and 4 Nb at 2.77 Å [cuboctahedron]"}, "shortest_distances_of_other_pairs_Å": {"Nb–Nb": 3.91, "Cu–Cu": 3.91}, "lowest_mixture_of_other_formulas": [{"formula": "NbPt2", "space_group": "Immm", "share_of_atoms": 0.75, "formation_energy_eV_per_atom": -0.77, "structure_is_from": "the Materials Project"}, {"formula": "Cu", "share_of_atoms": 0.25}], "energy_above_that_mixture_meV_per_atom": -1}, "notes_on_the_results": {"notes": ["The crystal lies 26 meV per atom above another structure of this formula, one from OQMD in space group Pmmn. That structure has a formation energy of −0.605 eV per atom and 14.9 Å³ per atom, and is listed with 8 atoms in its primitive cell. On its own mesh of k-points, that structure's gap is zero in r²SCAN.", "No lower state came from starting with parallel or opposed spins."]}, "run_times": {"relaxation_and_ground_state": ["The learned potential PET-MAD, first guess at the structure, which DFT may not use (4 atoms): 11 s on 4 vCPUs (AMD EPYC).", "Our DFT code, r²SCAN single point, 8 runs: from 4 s (4 atoms, 128 k-points, spin-polarised) to 23 s (8 atoms, 300 k-points, spin-polarised, light settings) on 4 vCPUs (AMD EPYC), summing to 88 s.", "Our DFT code, r²SCAN relaxation (4 atoms, 600 k-points, 4 steps): 9 s on 4 vCPUs (AMD EPYC).", "Our DFT code, r²SCAN relaxation (4 atoms, 3,456 k-points, 5 steps): 10 s on 16 vCPUs (AMD EPYC).", "Our DFT code, r²SCAN single point with band energies (4 atoms, 800 k-points, bands at 301 k-points): 14 s on 4 vCPUs (AMD EPYC).", "Our DFT code, r²SCAN single point with density of states (4 atoms, 15×15×15 k-mesh): 17 s on 4 vCPUs (AMD EPYC).", "Our DFT code, r²SCAN+SOC single point with density of states (4 atoms, 15×15×15 k-mesh): 19 s on 16 vCPUs (AMD EPYC).", "Together these used 17 vCPU-minutes."]}}